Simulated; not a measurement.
{"formula": "Cs2PbMnCl6", "space_group": "Fm-3m", "property": "magnetocrystalline anisotropy and orbital moments", "method": {"name": "r²SCAN with spin–orbit coupling, in the projected form, by second variation", "program": "dft", "known_error": "On insulators with first-row d³ or high-spin d⁵ ions in our tests, it missed the measured anisotropy by up to 0.35 meV per magnetic atom. On eight of those in the DFT code, second variation missed by up to 0.13 meV, which was half of that crystal's measured value, and gave the wrong sign for one with a tiny anisotropy. r²SCAN has no unique form for spins that can tilt. On 60 random magnets with small cells, in the DFT code but with older PAW data and coarser k-meshes, the spin–orbit part in its multicollinear form, which we trust less, differed from the projected form's by a median of 21%, and had the other sign for 6. In the projected form, second variation came within 10% of self-consistent runs for 56 of the 58 of those that had both."}, "notes": ["In the calculated order, spins are opposed in half of the Mn–Mn pairs at 7.56 Å and in all at 10.69 Å. The real crystal's pattern can be another.", "Spin–orbit coupling is added to the collinear state by second variation. In r²SCAN the spin moments within atomic spheres are Mn ±4.41 μB. This calculation leaves out the U, so its moments and gap differ from the ground state's. Without spin–orbit coupling, and on a rough k-mesh, the gap is about 3.2 eV.", "The anisotropy is for 0 K, and includes the dipolar energy. We haven't tested the orbital moments against measurements.", "The remaining notes are on the crystal's structure and ground state.", "In our tests on five chlorides and bromides, the gap in r²SCAN with a U was up to 1.5 eV too narrow.", "With spin–orbit coupling a gap in r²SCAN+U+rVV10 is usually too narrow, so it needn't be nearer the real one than the gap without.", "r²SCAN+U+rVV10 can choose the wrong magnetic order, or give one to a crystal that really has none."], "structure": {"cell": {"a": 10.686}, "sites": [["Cs", "8c", 0.25, 0.25, 0.25], ["Pb", "4a", 0, 0, 0], ["Mn", "4b", 0.5, 0.5, 0.5], ["Cl", "24e", 0.2644, 0, 0]], "relaxed_in": "r²SCAN+U+rVV10 (U = 1.7 eV on Mn)", "starting_structure": "a calculated one from the Alexandria database"}, "values": {"anisotropy_constant_MJ_per_m3": -0.012, "anisotropy_energy_meV_per_magnetic_atom": -0.023, "easy_plane_at_right_angles_to": "[1 1 −1]", "direction_is_clear_of_the_known_error": false, "orbital_moments_μB": {"spins along [1 1 −1]": {"Mn": 0.007}, "spins along [1 −1 0]": {"Mn": 0.007}}}, "ground_state": {"method": "r²SCAN+U+rVV10", "program": "dft", "energy_above_hull_meV_per_atom": 8, "magnetic_order": "antiferromagnetic"}, "notes_on_the_results": {"notes": ["The spins come out lying in the plane at right angles to [1 1 −1]. Along [1 1 −1] they cost 0.0225 meV per magnetic atom more, so K = −0.0118 MJ/m³, to within about 0.0004 from the k-points and their smearing. K is less than semilocal functionals usually miss by in an insulator, so which direction is easier isn't settled. The order has less symmetry than the crystal, and this is for the domain whose spins are reversed by the shortest step along [110] and kept by that along [011].", "In meV per magnetic atom, the energy along [1 −1 0] less that along [1 1 −1] is made of +0.0000 from spin–orbit coupling in second variation and −0.0226 from the dipolar fields between the atoms (without a sample's shape). Half the change in each element's spin–orbit energy is Cs +0.0000, Pb +0.0007, Mn +0.0016, Cl −0.0015. That splits what two elements cause together equally between them, and would add up to the first part if second order were exact. Here the shares add up to +0.0008, which is far from it, so they are at best a rough guide to which element causes the anisotropy.", "Orbital moments are means over a site's atoms, projected on orthogonalised (Löwdin) atomic orbitals, in second variation, and positive where parallel to the atom's spin.", "The dipolar part is summed over the spin density of the run without spin–orbit coupling. It leaves out each atom's field on itself, taking an atom to be all the points that lie nearest to it.", "In its projected form, r²SCAN sees the spin density only along the direction that is being tested, so a tilt of the spins away from that direction has no exchange field.", "By the DFT code's own check, second variation's spin–orbit part may be off even in sign, through terms of higher order in the coupling or too coarse a k-mesh.", "The finest k-mesh has 200 points, with a smearing of 0.05 eV. The directions are compared by their free energies at that smearing. The PAW data and the cutoff, of 528 eV, are the defaults of the DFT code."]}, "run_times": {"this_property": ["r²SCAN single point (20 atoms, 25 k-points, spin-polarised): 8 s on 8 vCPUs (Intel Xeon).", "NumPy and SciPy, dipolar sum over the spin density: 10 s on 8 vCPUs (Intel Xeon).", "r²SCAN single point with force-theorem magnetic anisotropy, continued from the converged state, 2 runs (20 atoms, 25 k-points, spin-polarised): 30 s and 77 s (200-point k-mesh for the non-self-consistent bands) on 8 vCPUs (Intel Xeon).", "Together these used 17 vCPU-minutes."]}}